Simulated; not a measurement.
{"reaction": "Rh(MeCp)(chd) → Rh(chd) + MeCp", "what": "Loss of MeCp from (1,3-cyclohexadiene)(methylcyclopentadienyl)rhodium as a radical, in the gas", "ligands": {"MeCp": "methylcyclopentadienyl", "chd": "1,3-cyclohexadiene"}, "about": "Each species is calculated as one uncharged molecule in vacuum, in its lowest form found, whatever its form in a real solid, liquid or vapour. Molecules are chosen to fill series, and some have never been made.", "series": ["Loss of MeCp from M(MeCp)(chd) as a radical, in the gas", "Loss of X from Rh(chd)X as a radical, in the gas", "Loss of MeCp from Rh(MeCp)Z (Z neutral) as a radical, in the gas"], "method": {"program": "The DFT code, in Gaussian basis sets, with all electrons and scalar relativity (X2C).", "structures": "Shapes, conformers and spins were searched with the learned potential OrbMol-v2. The lowest few of each spin were then relaxed in PBE0-D3(BJ), which also gave the harmonic vibrations. That used x2c-TZVPPall on C and H, and the energies' basis on other atoms.", "energies": "Single points on those structures, each with a search for lower electronic states, in x2c-TZVPPall (quadruple zeta from K on) with added diffuse functions, and with no counterpoise correction. Open shells are unrestricted, and so is a singlet where that lowers it. Each species has the spin that is lowest in ωB97M-V, which is the main method. ωB97M(2) is a double hybrid. Its second-order term can fail badly for a partly filled d shell, above all in the first row.", "CCSD(T)": "On restricted Hartree–Fock orbitals, in x2c-TZVPPall, plus MP2's change on going to x2c-QZVPPall with added diffuse functions. Hf to Hg instead have cc-pwCVTZ-PP and cc-pwCVQZ-PP, with core potentials. The valence is correlated, with any shells just under it, and the rest is frozen. It isn't extrapolated to a complete basis.", "thermal_terms": "An ideal gas at 1 bar, of rigid rotors with PBE0-D3(BJ)'s unscaled harmonic vibrations. The entropy of modes under about 100 cm⁻¹ is damped by Grimme's formula. Only one conformer counts, so entropies and free energies of floppy molecules are rough. All the methods share these terms, and the spin–orbit shift.", "charges_and_bond_orders": "Intrinsic charges and spin populations come from the DFT code's own form of intrinsic atomic orbitals, and bond orders are Wiberg–Mayer indices in similar orbitals.", "spin_orbit_coupling": "Its shift is that of self-consistent two-component PBE0, in a triple-zeta basis with spin–orbit core potentials on heavy atoms. A light degenerate radical has its first-order lowering instead, and a free F, Cl or Br atom has its hydride's shift plus that lowering (an atom's from the DFT code's built-in PBE atom)."}, "check_against_measurements": "This reaction counts as unchecked, as the check had too few cases like it. On 30 measured transition metals' bond enthalpies (nearly all to F, Cl or methyl, and none of them to Zr or Hf), ωB97M-V is off by a mean of 18 kJ/mol (4.8%), and passes the marks that were set beforehand.", "check_of_the_search": "Of 139 random reactions that were searched again, with 2.5 times the effort and other random starts, 0 of 263 species and 2 of 32 saddles came out over 4 kJ/mol lower. The largest fall in a barrier was 41 kJ/mol (13%). The reaction enthalpies moved by a mean of 0.1 kJ/mol (0.04%). That leaves out 1 whose repeat hadn't ended.", "doubts": ["Some of these results are doubtful; see the notes after them."], "products_less_reactants": {"enthalpy_at_298_K_kJ_per_mol": {"ωB97M-V": 429.2, "PBE0-D3(BJ)": 432.2, "r²SCAN-D4": 436.6, "ωB97M(2)": 486.3, "CCSD(T)": 471.4}, "agreement": "The 5 values agree on its sign. They span 57 kJ/mol, or 13% of ωB97M-V's.", "its_parts_kJ_per_mol": {"ωB97M-V electronic energy": 444.1, "spin–orbit shift": -0.5, "PBE0-D3(BJ) zero-point energy": -18.5, "heating to 298 K": 4.0}, "PBE0-D3(BJ)_entropy_at_298_K_J_per_mol_K": 222, "ωB97M-V_Gibbs_energy_at_1_bar_kJ_per_mol": {"298 K": 363, "500 K": 317, "700 K": 273}, "D3(BJ)_dispersion's_part_of_PBE0's_value_kJ_per_mol": 22.1}, "the_broken_bond_in_PBE0-D3(BJ)": {"ligand": "MeCp", "binds": "by 5 of its 5 possible donor atoms", "distances_Å": {"Rh–C": [2.191, 2.192, 2.204, 2.262, 2.265]}, "sum_of_those_bonds'_orders": 1.15, "ligand's_intrinsic_charge_e": -0.37, "ligand's_Bader_charge_e": -0.25, "electronic_energy_to_part_the_unrelaxed_fragments_kJ_per_mol": 484, "their_relaxation_afterwards_kJ_per_mol": {"the rest": -18, "the ligand": -18}}, "ceilings_on_the_rate": {"method": "A rough ceiling, as no path was searched: the equilibrium constant, times the rate at which the two products would rejoin if every collision of hard spheres 5 Å across did so, and at most kT/h. A barrier to rejoining, a change of spin or the need to line up makes the real rate lower, perhaps by powers of ten. It's the forward rate alone, in the high-pressure limit, so a small molecule at a reactor's pressure can be far slower, and a surface far faster. The rates aren't checked against measurements, and an error of 10 kJ/mol changes one 8-fold at 300 °C. The methods share their entropies, whose error can be tenfold too, and isn't in the spread.", "200 °C": {"log10_of_the_rate_per_s": {"ωB97M-V": -26.0, "PBE0-D3(BJ)": -26.3, "r²SCAN-D4": -26.8, "ωB97M(2)": -32.3, "CCSD(T)": -30.7}, "spread_across_methods_in_powers_of_ten": 6.3, "in_ωB97M-V": {"set_by": "the products' parting", "ΔH_kJ_per_mol": 429, "log10_of_the_prefactor_of_exp(−ΔH/RT)_per_s": 21.3}}, "300 °C": {"log10_of_the_rate_per_s": {"ωB97M-V": -17.8, "PBE0-D3(BJ)": -18.0, "r²SCAN-D4": -18.4, "ωB97M(2)": -23.0, "CCSD(T)": -21.6}, "spread_across_methods_in_powers_of_ten": 5.2, "in_ωB97M-V": {"set_by": "the products' parting", "ΔH_kJ_per_mol": 428, "log10_of_the_prefactor_of_exp(−ΔH/RT)_per_s": 21.2}}, "400 °C": {"log10_of_the_rate_per_s": {"ωB97M-V": -12.0, "PBE0-D3(BJ)": -12.2, "r²SCAN-D4": -12.6, "ωB97M(2)": -16.4, "CCSD(T)": -15.3}, "spread_across_methods_in_powers_of_ten": 4.4, "in_ωB97M-V": {"set_by": "the products' parting", "ΔH_kJ_per_mol": 427, "log10_of_the_prefactor_of_exp(−ΔH/RT)_per_s": 21.1}}}, "species": [{"species": "Rh(MeCp)(chd)", "name": "(1,3-cyclohexadiene)(methylcyclopentadienyl)rhodium", "formula": "C12H15Rh", "spin": "singlet", "spins_tried": ["singlet", "triplet"], "starts_relaxed": {"by the learned potential": 54, "by DFT, until clearly higher": 5}, "in_PBE0-D3(BJ)": {"bonds_to_the_centre": [{"ligand": "MeCp", "count": 1, "binds": "by 5 of its 5 possible donor atoms", "distances_Å": {"Rh–C": [2.191, 2.192, 2.204, 2.262, 2.265]}, "sum_of_those_bonds'_orders": 1.15, "ligand's_intrinsic_charge_e": -0.37}, {"ligand": "chd", "count": 1, "binds": "by 4 of its 4 possible donor atoms", "distances_Å": {"Rh–C": [2.088, 2.09, 2.12, 2.123]}, "sum_of_those_bonds'_orders": 1.84, "ligand's_intrinsic_charge_e": -0.32}], "angles_degrees": {"MeCp–Rh–chd": [176]}, "centre's_charge_e": {"intrinsic": 0.69, "Bader": 0.47}, "dipole_moment_D": 0.49, "highest_filled_level_eV": -5.53, "orbital_gap_eV": 5.29, "zero_point_energy_kJ_per_mol": 622.9, "entropy_at_298_K_J_per_mol_K": 451, "strongest_harmonic_infrared_bands_[cm⁻¹,km/mol]": [[817, 40], [3024, 126], [3046, 34], [3090, 31], [3142, 37]], "atoms_Å": "Rh 0.000 0.000 0.000; C 0.014 -1.464 1.725; C 0.495 -2.081 0.532; C 1.827 -2.724 0.353; C -0.569 -2.074 -0.418; C -1.674 -1.403 0.180; C -1.320 -1.050 1.511; H 0.586 -1.332 2.631; H 1.796 -3.769 0.675; H 2.136 -2.705 -0.692; H 2.592 -2.218 0.943; H -0.540 -2.509 -1.404; H -2.630 -1.223 -0.288; H -1.953 -0.541 2.221; C 0.129 1.510 -2.599; C 1.567 1.057 -2.340; C 1.769 0.778 -0.871; C 1.255 1.664 0.121; C -0.083 2.084 -0.121; C -0.652 1.539 -1.309; H 0.107 2.501 -3.068; H -0.366 0.831 -3.297; H 1.791 0.150 -2.906; H 2.286 1.814 -2.677; H 2.693 0.265 -0.621; H 1.770 1.901 1.043; H -0.641 2.659 0.608; H -1.726 1.659 -1.422"}}, {"species": "Rh(chd)", "name": "(1,3-cyclohexadiene)rhodium", "formula": "C6H8Rh", "spin": "doublet", "⟨S²⟩_in_ωB97M-V": 0.755, "spins_tried": ["doublet", "quartet"], "starts_relaxed": {"by the learned potential": 46, "by DFT, until clearly higher": 4}, "in_PBE0-D3(BJ)": {"bonds_to_the_centre": [{"ligand": "chd", "count": 1, "binds": "by 4 of its 4 possible donor atoms", "distances_Å": {"Rh–C": [2.072, 2.079, 2.203, 2.205]}, "sum_of_those_bonds'_orders": 1.9, "ligand's_intrinsic_charge_e": -0.29}], "centre's_charge_e": {"intrinsic": 0.29, "Bader": 0.18}, "centre's_intrinsic_spin_population": 0.74, "dipole_moment_D": 0.77, "highest_filled_level_eV": -4.25, "orbital_gap_eV": 2.66, "zero_point_energy_kJ_per_mol": 323.4, "entropy_at_298_K_J_per_mol_K": 352, "strongest_harmonic_infrared_bands_[cm⁻¹,km/mol]": [[531, 41], [774, 55], [3003, 23], [3021, 85], [3080, 32]], "atoms_Å": "Rh 0.000 0.000 0.000; C 2.684 0.021 -1.193; C 1.985 1.259 -1.789; C 0.889 1.800 -0.906; C 0.988 1.754 0.490; C 1.677 0.617 1.064; C 2.171 -0.345 0.176; H 3.765 0.197 -1.134; H 2.563 -0.839 -1.857; H 2.721 2.053 -1.966; H 1.568 1.022 -2.771; H 0.268 2.577 -1.341; H 0.483 2.468 1.130; H 1.688 0.470 2.138; H 2.562 -1.265 0.599"}}, {"species": "MeCp", "name": "methylcyclopentadienyl radical", "formula": "C6H7", "smiles": "CC1=CC=C[CH]1", "spin": "doublet", "⟨S²⟩_in_ωB97M-V": 0.765}], "notes_on_the_results": {"doubts": ["ωB97M-V's reaction energy is 42 kJ/mol below CCSD(T)'s 486 (both electronic), so the main value is unsure.", "The reaction energy by ωB97M(2) lies 50 kJ/mol outside the range of ωB97M-V, PBE0-D3(BJ) and r²SCAN-D4. Either side may be wrong, as where one determinant describes a species badly.", "In PBE0-D3(BJ), Rh(chd) keeps 1 stray imaginary mode, of up to 51i cm⁻¹, which pushing the atoms that way didn't remove."]}, "run_times": ["search over shapes, conformers and spins, with the learned potential OrbMol-v2, 3 runs (13 to 28 atoms): 31 to 341 s each on 4 vCPUs (AMD EPYC).", "PBE0-D3(BJ) relaxations and vibrations, in the DFT code (28 atoms): 587 s on 16 vCPUs (AMD EPYC).", "single points in four functionals, with PBE0's charges and bond orders, in the DFT code (28 atoms): 186 s on 16 vCPUs (AMD EPYC).", "PBE0-D3(BJ) relaxations and vibrations, in the DFT code (15 atoms): 590 s on 8 vCPUs (AMD EPYC).", "single points in four functionals, with PBE0's charges and bond orders, in the DFT code (15 atoms): 250 s on 8 vCPUs (AMD EPYC).", "PBE0-D3(BJ) relaxations and vibrations, in the DFT code (13 atoms): 57 s on 4 vCPUs (AMD EPYC).", "single points in four functionals, with PBE0's charges and bond orders, in the DFT code (13 atoms): 67 s on 4 vCPUs (AMD EPYC).", "PBE0 single points without and with spin–orbit coupling, in the DFT code (28 atoms): 51 s on 8 vCPUs (AMD EPYC).", "CCSD(T) in a triple-zeta basis, and MP2 in a quadruple-zeta one, in the DFT code (28 atoms): 75 s on one H100.", "PBE0 single points without and with spin–orbit coupling, in the DFT code, 2 runs (13 to 15 atoms): 19 to 97 s each on 4 vCPUs (AMD EPYC).", "CCSD(T) in a triple-zeta basis, and MP2 in a quadruple-zeta one, in the DFT code, in which at least one calculation stopped for want of memory (15 atoms): 327 s on 16 vCPUs (AMD EPYC).", "CCSD(T) in a triple-zeta basis, and MP2 in a quadruple-zeta one, in the DFT code (15 atoms): 685 s on 32 vCPUs (AMD EPYC).", "CCSD(T) in a triple-zeta basis, and MP2 in a quadruple-zeta one, in the DFT code (13 atoms): 118 s on 16 vCPUs (AMD EPYC).", "PBE0-D3(BJ) single points of the two unrelaxed fragments, in the DFT code (15 atoms): 15 s on 8 vCPUs (AMD EPYC)."]}